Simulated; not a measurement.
{"formula": "InVO2", "space_group": "C2/m", "property": "orbital make-up of the electronic states", "method": {"name": "r²SCAN+U (U = 1 eV on V), with Löwdin's projections of the states", "program": "our DFT code", "known_error": "In our tests on eleven compounds of Cr to Ni, VASP's U, which acts on other orbitals than our DFT code's, gave the d states 1 to 9 points more of the valence edge, in one made the lowest empty state another band's, and moved the d states' centre up by up to 0.4 eV and the anion's p down by up to 0.6 in the five where those were compared, while another choice of orbitals often changes a share by 10 to 60% of itself."}, "notes": ["Our DFT code projects the states on free atoms' orbitals, made orthogonal by Löwdin's method, and our own script averages over energy, so counts and shares are approximate.", "A shell's centre is the mean energy of the middle 80% of its filled states, over all its element's atoms, and its marks are the means around their 10% and 90% points. Its count includes its share of the bonds, so a formally empty shell has one too.", "What a shell has below the lowest energy that is counted, as in the 2s bands of N, O and F, is left out, so its count can be short.", "Energies are from the Fermi level, and states are counted down to −12 eV, or −17 for In 5s. A shell may have gaps between its marks, so its centre is a mean and needn't be a level. Weight in a distant band can pull a mark far out, and the centre too.", "The U lowers the filled states of the shell that it acts on and raises the empty ones, so these figures depend on its size.", "Densities of states are of both spins, and are converged to about 5%, except beside narrow peaks and in dips. Those at the Fermi level are averaged over about 0.1 eV, so beside a steep edge they take in its tail.", "The rest of the states lies in shells that aren't named, such as most elements' outer s, or in no orbital, as between the atoms. Most metals' empty p shells aren't projected on, so their neighbours' counts and shares take in part of that weight.", "These states are calculated without spin–orbit coupling, which would split In 5p.", "The remaining notes are on the crystal's structure and ground state.", "r²SCAN+U can choose the wrong magnetic order, or give one to a crystal that really has none.", "With a U, an order of the d orbitals can distort a crystal far more than it really does."], "caution": "The crystal's structure or ground state is in some doubt; see the notes after the results.", "structure": {"cell": {"a": 5.282, "b": 2.987, "c": 6.779, "beta": 103.67}, "sites": [["In", "2a", 0, 0, 0], ["V", "2d", 0, 0.5, 0.5], ["O", "4i", 0.1122, 0, 0.3421]], "relaxed_in": "r²SCAN+U (U = 1 eV on V)", "starting_structure": "a calculated one from the Alexandria database"}, "values": {"filled_shells": {"In 5s": {"electrons_per_atom": 0.9, "centre_eV": -6.22, "lower_mark_eV": -8.9, "upper_mark_eV": -2.2}, "In 5p": {"electrons_per_atom": 1.5, "centre_eV": -4.0, "lower_mark_eV": -7.7, "upper_mark_eV": -1.2}, "V 3d": {"electrons_per_atom": 3.1, "centre_eV": -2.57, "lower_mark_eV": -6.1, "upper_mark_eV": -0.3}, "O 2p": {"electrons_per_atom": 5.0, "centre_eV": -4.63, "lower_mark_eV": -6.4, "upper_mark_eV": -2.6}}, "states_at_the_fermi_level_per_eV_per_atom": 0.055, "mean_states_per_eV_per_atom_in_ranges_from_the_fermi_level": {"−1.5 to 0 eV": 0.37, "−0.3 to 0 eV": 0.31, "0 to 0.3 eV": 0.042, "0 to 1.5 eV": 0.22}, "shares_at_the_fermi_level_percent": {"V 3d": 42, "In 5p": 21, "O 2p": 20, "In 5s": 14, "the rest": 3}, "states_at_the_fermi_level_per_eV_per_atom_of_its_element": {"In 5s": 0.031, "In 5p": 0.047, "V 3d": 0.092, "O 2p": 0.022}}, "ground_state": {"method": "r²SCAN+U", "program": "our DFT code", "energy_above_hull_meV_per_atom": 47, "magnetic_order": "antiferromagnetic", "kind_of_order_is_decided_in_this_method": false}, "notes_on_the_results": {"notes": ["Within 1.5 eV of the Fermi level the density of states, per eV and atom and averaged over about 0.1 eV, is highest (0.91) at −0.60 eV. It stays above half of that from −0.83 to −0.23 eV. Within 1.5 eV of the Fermi level it is lowest (0.041) at +0.10 eV.", "The remaining notes are on the crystal's structure and ground state.", "The crystal's relaxation began in space group R-3m with 4 atoms in the primitive cell, and didn't keep that symmetry.", "The magnetic order is undecided, since the states that were compared may fill their orbitals differently.", "Against the structure on which the magnetic orders were first compared, the lowest one's relaxation strains the crystal by up to 1.8%.", "The electrons with a U may settle in several states, and this is the lowest that a search found in this cell.", "The crystal comes out as a metal with its U, which suits insulators: a U favours moments, and an order of charges or orbitals that would open a gap can be missed."]}, "run_times": {"this_property": ["Our DFT code, r²SCAN+U single point with density of states (8 atoms, 1,008 k-points, 6,292-point k-mesh for the density of states, spin-polarised): 60 s on 16 vCPUs (AMD EPYC)."]}}